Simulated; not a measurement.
{"formula": "YFe2Al2C", "space_group": "P4/mmm", "property": "magnetic ground state among collinear orders", "method": {"name": "r²SCAN", "program": "dft", "known_error": "On metals of V to Ni other than oxides and halides in our tests, it told rightly whether a magnet has a net moment or is an antiferromagnet in 82 of 96, made strong magnets' net moments 14% too large on average, and gave moments to 13 of 22 that have no magnetic order. Its competing phases and elements may have used any of our builds. Put on one zero, their energies agreed within 0.13 meV per atom in nine of ten, but about one magnetic run in fifty ended in another state."}, "notes": ["The moments are spins alone, and a site's is that within a sphere whose radius is about 0.4 of its atom's shortest bond.", "r²SCAN puts the magnetic metals Cr, Fe and Co too low in energy beside many of their compounds, so one that has been made can seem unstable, most of all where that element is among its competing phases.", "Plain r²SCAN's moments in the antiferromagnetic metals that we tested were about right where the measured ones are large, but 1 to 2 μB too high where those are about 2 μB or less. Plain r²SCAN also gives moments, small or large, to many metals that have no magnetic order."], "caution": "Some of these results are doubtful; see the notes after them.", "structure": {"cell": {"a": 3.924, "c": 5.519}, "sites": [["Y", "1a", 0, 0, 0], ["Fe", "2e", 0, 0.5, 0.5], ["Al", "2h", 0.5, 0.5, 0.2316], ["C", "1b", 0, 0, 0.5]], "relaxed_in": "r²SCAN", "starting_structure": "a calculated one from the Alexandria database"}, "values": {"magnetic_order": "antiferromagnetic", "kind_of_order_is_decided_in_this_method": true, "net_moment_μB_per_formula_unit": 0.0, "site_moments_μB": {"Fe": [1.84, -1.84]}, "list_of_orders": [{"order": "the ground state's order (spins opposed in half of the Fe–Fe pairs at 2.80 Å, all of the other Fe–Fe pairs at 3.96 Å and all of the Fe–Fe pairs at 5.45 Å)", "energy_meV_per_magnetic_atom": -50}, {"order": "spins opposed in half of the Fe–Fe pairs at 2.80 Å, all of the other Fe–Fe pairs at 3.96 Å and none of the Fe–Fe pairs at 5.45 Å", "energy_meV_per_magnetic_atom": -46}, {"order": "spins opposed in half of the Fe–Fe pairs at 2.80 Å, all of the other Fe–Fe pairs at 3.96 Å and half of the Fe–Fe pairs at 5.45 Å", "energy_meV_per_magnetic_atom": -45}, {"order": "parallel spins", "energy_meV_per_magnetic_atom": 0}, {"order": "spins opposed in all of the Fe–Fe pairs at 2.80 Å, none of the other Fe–Fe pairs at 3.96 Å and none of the Fe–Fe pairs at 5.45 Å", "energy_meV_per_magnetic_atom": 11.4}]}, "ground_state": {"method": "r²SCAN", "program": "dft", "energy_above_hull_meV_per_atom": 141}, "notes_on_the_results": {"notes": ["By their coarse meshes of k-points, the list's energies can be several meV off.", "Spins are opposed in half of the Fe–Fe pairs at 2.77 Å and in all at 3.92 Å. The spins form alternating (111) layers, 2.5 Å apart.", "This is the lowest state found from 15 collinear starts. The list's distances and energies, per Fe, are from rougher runs with fewer k-points, on the structure relaxed from parallel spins. With the two compared states relaxed and with the full k-points, this state lies 58 meV per Fe below parallel spins. The list leaves out further states, from −13.9 up.", "In its magnetic order, a distortion strains the crystal by up to 0.4%, which is averaged out in the structure that is given."]}}